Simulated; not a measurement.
{"formula": "SrVO3Cl", "space_group": "Pnma", "property": "electronic permittivity and Born charges", "method": {"name": "HSE06 perturbation theory, with the ions held, on the structure from r²SCAN", "program": "dft", "known_error": "In our tests of HSE06 on 19 crystals without moments, the electronic permittivity was typically 2% from the measured one, and at worst 35% too low."}, "notes": ["The indices and the reflectance, at normal incidence, hold well below the gap and above the vibrations, and the polarisability is by Clausius and Mossotti's relation. A single permittivity is a mean over directions, and the single index and the reflectance follow from the mean electronic permittivity. The principal indices are listed lowest first, and the birefringence is their spread.", "Tensors have x along a and y in the plane of a and b, and a Born tensor is that of the atom at its site's listed position, with a row for each direction of the field. An element's sites are numbered in the structure's order.", "The structure's stability wasn't tested in HSE06.", "The remaining notes are on the crystal's structure and ground state.", "In our tests on thirteen oxides of pentavalent V, the gap in r²SCAN was from 13% narrower than the measured one to 30% wider, and more often wider."], "structure": {"cell": {"a": 10.11, "b": 5.254, "c": 6.965}, "sites": [["Sr", "4c", 0.1921, 0.25, 0.0967], ["V", "4c", 0.0416, 0.25, 0.5544], ["O", "4c", 0.1409, 0.25, 0.7346], ["O", "8d", 0.0996, 0.5075, 0.4047], ["Cl", "4c", 0.393, 0.25, 0.4321]], "relaxed_in": "r²SCAN", "starting_structure": "a calculated one from the Materials Project"}, "values": {"electronic_permittivity": 3.7, "refractive_index": 1.92, "principal_refractive_indices": [1.82, 1.853, 2.086], "birefringence": 0.266, "reflectance_below_the_gap": 0.1, "electronic_polarisability_Å3_per_formula_unit": 10.5, "electronic_permittivity_tensor": [[3.31, 0, 0], [0, 4.35, 0], [0, 0, 3.43]], "born_charges_e": [{"site": "Sr", "mean": 2.72, "tensor": [[2.87, 0, 0], [0, 2.46, 0], [-0.02, 0, 2.84]]}, {"site": "V", "mean": 4.31, "tensor": [[2.83, 0, 0.31], [0, 6.78, 0], [0.31, 0, 3.31]]}, {"site": "O1", "mean": -1.5, "tensor": [[-1.43, 0, -1.01], [0, -0.78, 0], [-1.09, 0, -2.28]]}, {"site": "O2", "mean": -2.15, "tensor": [[-1.5, 0.31, 0.33], [0.56, -3.62, 0.84], [0.43, 0.41, -1.34]]}, {"site": "Cl", "mean": -1.22, "tensor": [[-1.27, 0, 0.01], [0, -1.22, 0], [-0.09, 0, -1.18]]}]}, "ground_state": {"method": "r²SCAN", "program": "dft", "energy_above_hull_meV_per_atom": 0, "magnetic_order": "none"}, "run_times": {"this_property": ["HSE06 single point (24 atoms, 12 k-points): 10 s on 16 vCPUs (AMD EPYC).", "HSE06 DFPT permittivity and Born charges with their ground state (24 atoms, 12 k-points, further k-points of its own for the field's response): 48 s on 16 vCPUs (AMD EPYC).", "Together these used 15 vCPU-minutes."]}}